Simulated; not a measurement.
{"property": "capture of carriers at a defect's level", "host": "β-Ga₂O₃", "formula": "Ga2O3", "space_group": "C2/m", "defect": "Zr on a site of Ga next to a vacancy of Ga", "symbol": "Zr_Ga–v_Ga", "level": "(-1/-2)", "lies_on": "site 1 of Ga's 2 kinds (4 O at a mean 1.84 Å in the crystal) and site 2 of Ga's 2 kinds (6 O at a mean 2.00 Å in the crystal)", "method": "Every value is calculated by DFT, and not measured, in our plane-wave PAW DFT code. Each is under its method's name: the screened hybrid HSE06; DD-r²SCAN, which is r²SCAN with a share of 1/ε∞ = 0.265 of unscreened exact exchange; the middle-range hybrid HISS; or plain r²SCAN, whose gap is too narrow. The cell has 170 sites, on r²SCAN's lattice, with one mean-value k-point and smooth cutoffs centred on 510 eV (HSE06 and HISS) and 540 eV (DD-r²SCAN and r²SCAN). Each charge's start came from a search of many sites, shapes and spins in r²SCAN and HSE06, on an earlier build, or from further HSE06 relaxations that bettered it. HSE06 relaxed those starts. To find two states that a downhill path joins, one charge's structure is then given the other charge and relaxed. Each method relaxed both states at those spins, and followed each along the line through the minima, with closed shells kept unpolarised. Lower electronic states were searched for at both minima's structures, and not at the other points. The points take a looser SCF tolerance than the default, which moved a test's energy by under 0.2 meV. Where the carrier leaves its orbital on the defect, the difference of the two curves is extended as a straight line. Levels have Kumagai and Oba's correction (Phys. Rev. B 89, 195205), and count from that method's own band edges. The ions beyond the cell are added, as a second vibration that a point charge displaces, to the relaxation energies, Huang–Rhys factors, light, barriers and cross-sections. Cross-sections follow Alkauskas, Yan and Van de Walle (Phys. Rev. B 90, 075202), on each method's anharmonic curves. All take HSE06's electron–phonon coupling with the bands within 26 meV of the edge, uncorrected for the cell's charge, and a point charge's Sommerfeld factor at HSE06's harmonic mean mass. That analysis is by our own code. There is no spin–orbit coupling, dispersion term, vibrational entropy or narrowing of the gap by vibrations.", "lab_check": {"result": "This kind missed most of the marks that were set before it was compared with measurements. Only its levels passed. The figures are HSE06's, mostly for Si, Ge and GaN, and no gate oxide or silicon nitride was checked.", "levels": "Passed in HSE06 and DD-r²SCAN, and missed in the other two. 55 of 57 were found, and missed by 0.13 eV on average (10% of the gap), and by up to 0.67. DD-r²SCAN's missed by 0.13, HISS's by 0.18 and r²SCAN's by 0.28. Differences within a host missed by 0.14 eV, which is 90% of their mean size, though those over 0.2 eV had the right sign in 93% of pairs. The only three in oxides (Ga₂O₃ and ZnO) were all about 0.4 eV too shallow (34 to 71% of their depth). HSE06's gaps of GaN and AlN are 8% too narrow, and the other hybrids' 5 to 16% too wide. Oxides' gaps may be further off.", "relaxation_energies": "Missed. 20 were too large by 0.17 eV on average (53% of the measured mean), as an offset and not a factor, and the other hybrids' were larger still. In GaN about 0.07 eV of that comes from how the measured ones are defined. Changes within a host were good to 28%, and those over 0.1 eV had the right sign in 96% of pairs. Ten phonon energies were 37% too low, largely as they leave out the ions beyond the cell.", "light": "Missed. All 16 energies were too low, by 0.45 eV on average (17%; DD-r²SCAN's missed by 12% and HISS's by 11%) and by up to 1.3 in ZnO, though changes over 0.2 eV within a host all had the right sign. Ten widths in GaN were within 11% on average, but their order was unreliable.", "cross_sections": "Missed badly. 30 of 44 got a value. The 16 that release under three times their relaxation energy were off by a median factor of 10, and by up to 10⁵. The other 14 were off by a median factor of about 6,000, and by up to 10¹⁰ or more, nearly all too low, as were all 7 at attractive centres.", "barriers": "Missed. The cross-sections' own had a value for only 11, which missed by 0.02 eV on average, or as much as their size. Of the 16 classical barriers on the curves, 8 were under 0.1 eV, and the rest were 0.12 to 2.3 eV. So a high barrier or a small cross-section here doesn't show that the real capture is slow."}, "known_error": "A random sample, of 69 levels of 25 defects, was repeated in HSE06 in a cell about twice as large, at one k-point. In gaps over 2 eV the levels moved by 0.3% of the gap on average, the relaxation energies by 1.5% of their mean and the barriers by 5% of theirs. In narrower gaps those were 1.3%, 7% and 27%, the last mostly in a few cases. Cross-sections typically moved under twofold, but at worst by over 10⁵ (in Ge). By the later, fuller set of those repeats, about one in nine distances between the minima, and one in seven Huang–Rhys factors, moved by 10% or more. Searching 26 crossings in all coordinates changed their barriers by about 20% of their mean, and lowered 5 by over 0.1 eV. In a small cell, VASP's HSE06 repeated 172 sums of the two relaxation energies to 0.3% of their mean in the wider gaps, and to 0.5% in the narrower. In one more it ended in another electronic state, and was 55% higher. A barrier that rests on an extended curve is rough. Searching 61 defects again, with three times the random moves, found a lower state at 7 of their 183 stable charges (4%).", "definitions": "Q is the mass-weighted distance along the straight line from the higher charge's minimum (x = 0) to the lower's (x = 1). A charge's relaxation energy is its energy at the other's structure above its own minimum. Its phonon energy is from the cell's curvature along Q about that minimum, and its Huang–Rhys factor counts the phonons in its relaxation. A barrier on the curves is the least classical energy at which the two states meet, with the carrier at its band's edge. Tunnelling or a crossing off the line can make a real activation energy far lower, and a repulsive centre's field adds to it. Marcus's is (released − λ)²/4λ, for the mean relaxation energy λ, where the two are within twofold. A capture is inverted if it releases more than the final charge's relaxation energy. Light's energies are vertical ones, between the level and that band's edge. They're given where they lie in the gap and both charges keep the carrier on the defect, and don't show that it glows. A width is at half height, for a Gaussian. It takes one vibration along the line for all those in the cell, and so is narrower than they would give wherever soft and stiff ones both take part. A cross-section is for direct capture by many phonons alone, into one final structure, and is the coefficient over √(3kT/m), with the density-of-states mass. It leaves out capture through excited or hydrogen-like states, other vibrations, Auger capture and light, so a real one can be far larger. The carrier is taken to be in its band, though many oxides trap holes by themselves. A host's atom between the sites, with an empty site beside it, has sometimes just swung aside by about 1 Å, with its bonds whole. A small v is a vacancy.", "notes_with_values_in_HSE06_unless_they_name_another_method": ["In this host HSE06 traps a hole with no defect, about 0.24 eV from its band's edge. So a defect binds one only by as much as its level is deeper than that.", "Some of these results are doubtful; see the notes after them."], "band_gap_eV": {"HSE06": 4.21, "DD-r²SCAN": 5.54, "HISS": 5.39, "r²SCAN": 3.02}, "level_above_valence_band_eV": {"HSE06": 2.09, "DD-r²SCAN": 2.94, "HISS": 2.78, "r²SCAN": 1.23}, "distance_between_the_minima_u½Å": {"HSE06": 2.42, "DD-r²SCAN": 2.44, "HISS": 2.51, "r²SCAN": 2.29}, "longest_move_of_an_atom_Å": {"HSE06": 0.17, "DD-r²SCAN": 0.18, "HISS": 0.18, "r²SCAN": 0.16}, "part_of_each_relaxation_energy_from_ions_beyond_the_cell_eV": 0.3, "states": [{"charge": -1, "net_spin_μB": 1, "structure_in_HSE06": "One Ga lies between the sites, with 6 O at 1.87 to 2.19 Å. One Zr lies on a 6-fold site of Ga, with 6 O at 2.00 to 2.21 Å. One Ga lies between the sites, with 6 O at 1.92 to 2.05 Å. A 4-fold site of Ga is empty, 2.03 Å from the Ga, 3.08 Å from the Zr and 1.94 Å from the Ga. A 4-fold site of Ga is empty, 1.60 Å from the Ga, 6.48 Å from the Zr and 4.55 Å from the Ga. A 4-fold site of Ga is empty, 4.68 Å from the Ga, 5.24 Å from the Zr and 1.67 Å from the Ga.", "relaxation_energy_eV": {"HSE06": 1.22, "DD-r²SCAN": 1.33, "HISS": 1.39, "r²SCAN": 0.81}, "phonon_energy_meV": {"HSE06": 36, "DD-r²SCAN": 37, "HISS": 37, "r²SCAN": 34}, "Huang_Rhys_factor": {"HSE06": 29.0, "DD-r²SCAN": 31.0, "HISS": 33.0, "r²SCAN": 19.0}}, {"charge": -2, "net_spin_μB": 0, "structure_in_HSE06": "One Ga lies between the sites, with 6 O at 1.87 to 2.18 Å. One Zr lies on a 6-fold site of Ga, with 6 O at 2.00 to 2.22 Å. One Ga lies between the sites, with 6 O at 1.91 to 2.07 Å. A 4-fold site of Ga is empty, 2.02 Å from the Ga, 3.07 Å from the Zr and 1.96 Å from the Ga. A 4-fold site of Ga is empty, 1.60 Å from the Ga, 6.47 Å from the Zr and 4.57 Å from the Ga. A 4-fold site of Ga is empty, 4.67 Å from the Ga, 5.25 Å from the Zr and 1.65 Å from the Ga.", "relaxation_energy_eV": {"HSE06": 1.3, "DD-r²SCAN": 1.37, "HISS": 1.42, "r²SCAN": 1.16}, "phonon_energy_meV": {"HSE06": 40, "DD-r²SCAN": 41, "HISS": 41, "r²SCAN": 39}, "Huang_Rhys_factor": {"HSE06": 29.0, "DD-r²SCAN": 30.0, "HISS": 31.0, "r²SCAN": 26.0}}], "electron_capture": {"reaction": "Zr_Ga–v_Ga(-1) + e⁻ → Zr_Ga–v_Ga(-2)", "centre": "repulsive", "energy_released_eV": {"HSE06": 2.12, "DD-r²SCAN": 2.6, "HISS": 2.61, "r²SCAN": 1.79}, "barrier_on_the_curves_eV": {"r²SCAN": 0.08}, "Marcus's_barrier_eV": {"HSE06": 0.14, "DD-r²SCAN": 0.29, "HISS": 0.26, "r²SCAN": 0.16}, "emitted_light_eV": {"HSE06": 0.81, "DD-r²SCAN": 1.23, "HISS": 1.19, "r²SCAN": 0.63}, "its_width_at_0_K_eV": {"HSE06": 0.58, "DD-r²SCAN": 0.59, "HISS": 0.6}, "absorbed_light_that_frees_the_carrier_eV": {"HSE06": 3.34, "DD-r²SCAN": 3.94, "HISS": 4.0, "r²SCAN": 2.6}, "direct_multiphonon_cross_section_at_300_K_cm²": {"HSE06": 5.4e-19, "DD-r²SCAN": 1.3e-20, "HISS": 2.4e-20, "r²SCAN": 1.7e-18}, "its_range_among_the_hybrids_in_decades": 1.6, "in_HSE06": {"coupling_eV_per_u½Å": 0.0086, "coupling_taken_at": "Zr_Ga–v_Ga(-2)", "Sommerfeld_factor_at_300_K": 0.029, "coefficient_at_300_K_cm³_per_s": 1.2e-11, "cross_section_cm²": {"150 K": 8.9e-20, "450 K": 1.6e-18}, "its_activation_energy_near_300_K_eV": 0.07}}, "hole_capture": {"reaction": "Zr_Ga–v_Ga(-2) + h⁺ → Zr_Ga–v_Ga(-1)", "centre": "attractive", "energy_released_eV": {"HSE06": 2.09, "DD-r²SCAN": 2.94, "HISS": 2.78, "r²SCAN": 1.23}, "barrier_rests_on_an_extended_curve_in": "HSE06, DD-r²SCAN and HISS", "Marcus's_barrier_eV": {"HSE06": 0.14, "DD-r²SCAN": 0.47, "HISS": 0.33, "r²SCAN": 0.02}, "emitted_light_eV": {"HSE06": 0.87, "DD-r²SCAN": 1.61, "HISS": 1.39, "r²SCAN": 0.42}, "its_width_at_0_K_eV": {"HSE06": 0.54, "DD-r²SCAN": 0.59, "HISS": 0.6}, "absorbed_light_that_frees_the_carrier_eV": {"HSE06": 3.39, "DD-r²SCAN": 4.31, "HISS": 4.2, "r²SCAN": 2.4}, "doubts_on_the_cross_section": "An attractive centre often captures much faster through its hydrogen-like states. A value over 1.1e-14 cm² passes what s-wave scattering allows at 300 K, so it only shows that the capture is very fast.", "direct_multiphonon_cross_section_at_300_K_cm²": {"HSE06": 1.6e-15, "DD-r²SCAN": 5.1e-19, "HISS": 1.5e-17, "r²SCAN": 1.7e-14}, "its_range_among_the_hybrids_in_decades": 3.5, "in_HSE06": {"coupling_eV_per_u½Å": 0.0093, "coupling_taken_at": "Zr_Ga–v_Ga(-1)", "Sommerfeld_factor_at_300_K": 56.0, "coefficient_at_300_K_cm³_per_s": 9.5e-09, "cross_section_cm²": {"150 K": 1.4e-15, "450 K": 2.3e-15}, "its_activation_energy_near_300_K_eV": 0.02}}, "agreement_between_methods": {"the_level_lies": {"in the gap's lower half": "HSE06 and r²SCAN", "in the gap's upper half": "DD-r²SCAN and HISS"}, "the_lower_barrier_on_the_curves_is": {"the electron's": "HSE06, DD-r²SCAN and HISS", "neither, within 0.05 eV or both too high": "r²SCAN"}, "the_electron's_capture_is": {"inverted": "HSE06, DD-r²SCAN, HISS and r²SCAN"}, "the_hole's_capture_is": {"inverted": "HSE06, DD-r²SCAN, HISS and r²SCAN"}, "range_of_λ_among_the_hybrids_as_percent_of_its_mean": 11}, "atoms_in_HSE06": {"orbital_that_takes_the_carrier": "By Löwdin's projections at x = 0.5 and one k-point, which can make like atoms differ, it has 83% on O9 (mostly p), and 5% on the half of the atoms that is furthest from the defect.", "bonds_and_near_distances_that_change_most_Å_from_-1_to_-2": ["O14–Ga4 2.025 → 2.190", "O9–Ga5 1.980 → 1.820", "Ga5–O15 2.013 → 2.170", "Ga4–O9 1.970 → 1.814", "O13–Ga6 2.089 → 2.002", "Ga3–O12 2.096 → 2.012", "O9–O4 3.076 → 3.151", "O9–O5 3.048 → 3.117", "O4–O5 2.926 → 2.980"], "shortest_distances_between_a_vacancy's_neighbours_Å": ["O–O 2.74 → 2.73 (3.04 in the perfect crystal)", "O–O 2.90 → 2.89 (2.95 in the perfect crystal)", "O–O 2.90 → 2.90 (2.95 in the perfect crystal)", "O–O 2.90 → 2.90 (2.95 in the perfect crystal)", "O–O 2.91 → 2.91 (2.95 in the perfect crystal)", "O–O 2.92 → 2.92 (2.96 in the perfect crystal)"], "columns": "atom | place at x = 0, in Å from the defect's middle | move to x = 1, in Å | moments at x = 0 and 1, in μB | Bader charges likewise", "about_those_places": "The cell is periodic, and some of these atoms lie nearer to each other, or to the defect's middle, by their images in the next cell than by these places."}, "curves_in_HSE06": {"columns": "x | Q in u½Å | the cell's energy in eV above its own minimum, of Zr_Ga–v_Ga(-1) | of Zr_Ga–v_Ga(-2). Brackets mark a point that the curve leaves out, as one charge's electrons are changing their state there or before it, and a dash one that wasn't obtained.", "points": ["-1.68 | -4.06 | 2.616 | 6.320", "-1.24 | -3.00 | 1.407 | 4.560", "-0.81 | -1.97 | 0.600 | 3.078", "-0.39 | -0.94 | 0.138 | 1.871", "0.00 | 0.00 | 0.000 | 1.004", "0.25 | 0.61 | 0.057 | 0.579", "0.50 | 1.21 | 0.232 | 0.264", "0.75 | 1.82 | 0.523 | 0.068", "1.00 | 2.42 | 0.927 | 0.000", "1.36 | 3.30 | (1.511) | 0.153", "1.71 | 4.14 | – | 0.618", "2.05 | 4.97 | – | 1.421", "2.39 | 5.79 | – | 2.625"]}, "host_crystal": {"primitive_cell_Å": ["0.0000 3.0398 0.0000", "-1.3888 0.0000 5.6410", "6.1283 -1.5199 0.0022"], "supercell_matrix": [[-2, -2, -1], [-4, 1, 0], [1, -1, -2]], "nearest_image_Å": 12.6, "means_over_directions_in_r²SCAN": {"optical_permittivity": 3.78, "static_permittivity": 11.0, "mean_longitudinal_optical_phonon_meV": 80}, "masses_of_one_band_and_valley_in_HSE06": {"electron": {"density_of_states": 0.27, "harmonic_mean": 0.27}, "hole": {"density_of_states": 3.7, "harmonic_mean": 3.6}}}, "notes_on_the_results": {"notes_with_values_in_HSE06_unless_they_name_another_method": ["This Zr_Ga–v_Ga(-1) lies 0.21 eV above the lowest that was found at that charge, which lies on site 1 of Ga's 2 kinds (4 O at a mean 1.84 Å in the crystal) and site 1 of Ga's 2 kinds (4 O at a mean 1.84 Å in the crystal). The level between the two charges' lowest states is at 1.79 eV from the valence band's edge.", "Zr_Ga–v_Ga(-1) is never the lowest charge (a negative U), by at least 0.05 eV: 0 and -2 are equal at 1.84 eV from the valence band's edge.", "This Zr_Ga–v_Ga(-2) lies 0.51 eV above the lowest that was found at that charge, which lies on site 1 of Ga's 2 kinds (4 O at a mean 1.84 Å in the crystal) and site 1 of Ga's 2 kinds (4 O at a mean 1.84 Å in the crystal). The level between the two charges' lowest states is at 1.79 eV from the valence band's edge."]}, "run_times": ["HSE06 relaxation and search for lower electronic states in our DFT code, 4 runs (169 atoms): 21 to 44 s each on one H100.", "HSE06 in our DFT code: both charges' relaxations, the points of both curves, and the searches for lower electronic states (169 atoms): 195 s on one H100.", "HSE06 relaxation of the perfect supercell, and band edges in the primitive cell, in our DFT code (170 atoms): 19 s on one H200.", "HSE06 electron–phonon couplings with the band edges in our DFT code (169 atoms): 165 s on one H100.", "DD-r²SCAN in our DFT code: both charges' relaxations, the points of both curves, and the searches for lower electronic states (169 atoms): 266 s on one H100.", "DD-r²SCAN relaxation of the perfect supercell, and band edges in the primitive cell, in our DFT code (170 atoms): 17 s on one H200.", "HISS in our DFT code: both charges' relaxations, the points of both curves, and the searches for lower electronic states (169 atoms): 284 s on one H100.", "HISS relaxation of the perfect supercell, and band edges in the primitive cell, in our DFT code (170 atoms): 51 s on one H200.", "r²SCAN in our DFT code: both charges' relaxations, the points of both curves, and the searches for lower electronic states (169 atoms): 1,058 s on 32 vCPUs (AMD EPYC 9755).", "r²SCAN relaxation of the perfect supercell, and band edges in the primitive cell, in our DFT code (170 atoms): 20 s on 32 vCPUs (AMD EPYC)."]}